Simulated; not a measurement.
{"title": "Selective deposition: HfCl₄ [hafnium tetrachloride] on a layer of the inhibitor aniline on bare Cu(100)", "layer": {"each_molecule_binds_by": "aniline → C₆H₆N* + ½ H₂", "molecules_in_the_full_cell": 4, "molecules_per_nm2": 3.9, "note": "The layer is taken as given here, whether or not it would form and last at a process's temperature."}, "notation": "A star marks what is bound to the surface, and an inhibitor's group is written as its formula in square brackets.", "series": [{"series": "Selective deposition: HfCl₄ [hafnium tetrachloride] on a layer of aniline on each surface", "what_changes": "the surface"}, {"series": "Selective deposition: each precursor on a layer of aniline on bare Cu(100)", "what_changes": "the precursor"}, {"series": "Selective deposition: HfCl₄ [hafnium tetrachloride] on a layer of each inhibitor on bare Cu(100)", "what_changes": "the inhibitor"}], "method": {"slab": "The slab was cut from the bulk crystal, with 4 atomic layers. The lowest 2 are held at the bulk's places. Learned potentials proposed the layer's packing. For this record DFT relaxed all but the 32 held atoms of the slab's 116 (Cu₆₄C₂₄H₂₄N₄), in a periodic cell of 10.07 by 10.07 Å at 90° (1.01 nm²) that is 27.5 Å high. Those atoms and that height are the full layer's.", "dft": "Plane-wave PAW DFT, with a cutoff of 510 eV (around which the plane waves fade out), a 2×2 mesh of k-points shifted from Γ by 0.5 and 0.5 of a step, Gaussian smearing of 0.2 eV and a dipole correction. Each gas is one molecule in a box, at the same cutoff. Structures were converged on r²SCAN+rVV10's own forces, to 0.05 eV/Å, or at worst 0.1, unless a doubt says otherwise, by our optimiser, in which a learned potential only chooses the next point. Each energy is then a single point with a search for lower electronic states, magnetic ones included. The values in optB88-vdW and rev-vdW-DF2 are such single points on r²SCAN+rVV10's structures, and not those methods' own minima or saddles. The values on a finer k-mesh are single points on the same structures.", "search": "The structures were proposed by the potential PET-MAD (PET-MAD-S 1.6, learned from r²SCAN without spin), with D3(BJ) added. For binding, the whole precursor was dropped on the layer from up to 32 starts, and the lowest were briefly annealed with the layer. A reaction's own start counts as bound too, unless the potential's way in to it has a hump that would hinder it. A lower start behind such a hump is noted, or listed as a reaction if it binds by over 1.8 eV. Each search's energies count from the lowest, in DFT, of a few forms of the layer alone, among them any lower one that it had itself made. These reactions were searched, unless a note says otherwise: the sort that is fastest on the clean face and up to two others, at the roomiest places that the layer leaves, and the likeliest of a few sorts of attack on the inhibitor. For each, the precursor was lowered into the layer from up to 32 starts, held with its bonds half made, and annealed. The lowest structures were climbed to saddles, or scanned along those bonds. Where the top was low, the precursor was also drawn back out by stages, to look for a higher point on its way in. DFT then converged the best path's top and its products, but didn't follow the path between them. A saddle has a negative curvature in DFT along the reacting bonds, and may have soft unstable motions besides. Where none was reached, the top is a structure that springs held, without the springs' energy, which can lie above or below the true saddle. Where the way in has a top too, the values are for the one whose free energy at 500 K is estimated to be higher, and each rate takes whichever is higher by its own method and temperature. One search or more was repeated with springs that keep the face's reacting atoms or the attacked inhibitor in place, as its first path had strayed. That can also bar a real path, such as one that pulls an atom out of the face. A second learned potential also annealed some of the best structures, and its structure is used where DFT found that clearly lower. A lower pose or path, or another reaction altogether, may exist.", "states": "All of these are r²SCAN+rVV10's, unless a key names another method. An atom's number is its place in the cell, and a bonded neighbour is any atom within about 1.3 times the sum of the covalent radii, which at a saddle can be a mere contact. Energies count from the surface before the step, with any arriving gas far away. The dipole is the whole cell's, and is positive where its positive end is on top. The room above a site is the mean distance to the inhibitors' nearest heavy atom from points 1.5, 3 and 4.5 Å above it, each counted up to 6 Å. Positions are those of the precursor and the atoms that hold it, with the vacuum along +z.", "rates": "Rates are by transition-state theory, from each named method's energies on r²SCAN+rVV10's structures, with a value for each temperature. The spread is the range of the methods' logarithms. rev-vdW-DF2 and optB88-vdW are close kin, so their agreement shows little. Gases are ideal, with their translation, rigid rotation, symmetry number and spin. Vibrations from the clean face are r²SCAN+rVV10's harmonic ones for the same sort of state without the inhibitor, so they leave out any entropy that crowding takes. Estimated vibrations come from a rule of ours, which turns a gas's rigid motions into soft vibrations and is fitted to calculated ones, so their prefactors are only typical ones. On 919 calculated states, most of them outside that fit, it misses the free energy's thermal part by 12% on average (about 13-fold in a rate at 280 °C), and by far more with bulky ligands, so it's shifted to match a like calculated state where there is one. Every site is taken to cover 0.2 nm², to match the calculated one, to ignore its neighbours and to trap each molecule that strikes it while it's empty. Desorption follows from that by detailed balance. “At once” marks a constant over kT/h, about 10¹³ s⁻¹, where this theory fails and no spread is given. A reaction's rate is how fast an unreacted site is converted for good, if that were its only reaction. A product can fall back until its by-product leaves, or until a further step uses it up, which is assumed to take a second. Only the time that a site spends unreacted is counted, so a rate can exceed that step's. The rate includes the wait for a molecule, so it can't exceed the collisions, and methods that all reach that limit may still differ on the barrier. Tunnelling, other conformers and a weakly bound molecule's free gliding are left out, so the spread isn't the whole error. These are single steps on an ideal face, and not rates of growth."}, "known_errors": ["This method's transition states missed our check against measurements: r²SCAN+rVV10 put 18 of 19, mostly of small molecules on silicon and metals, lower against the gas than experiments do, and was off by 0.38 eV on average (76% of their mean size, or 3.7 decades in a rate at 250 °C), and rev-vdW-DF2 by 0.30 eV (59%). A second check judged r²SCAN+rVV10's mean errors by pass marks that we fixed beforehand. Its measurements are mostly of small molecules, and its desorptions mostly of weakly bound ones, near 200 K. The 55 free-energy barriers to desorption from metals were 22% off, mostly too high, which passes, but is no better than guessing one value for all (rev-vdW-DF2 was 30% off, mostly too low, and misses). Without Au and Ag r²SCAN+rVV10's error is 32%, which would miss. The 31 on bare oxides and graphite were 18% off, which passes (rev-vdW-DF2 was 29% off, and misses). The 20 prefactors of desorption were 1.5 decades off, mostly too high, which only just passes, but is no better than guessing one value for all. The 16 free-energy barriers to a first reaction on metals were 26% off, mostly too low, which misses (rev-vdW-DF2 was 26% off, mostly too low, and misses). The 14 free-energy barriers to a layer's decomposition on metals were 51% off, mostly too high, which misses, and is no better than guessing one value for all (rev-vdW-DF2 was 50% off, and misses). The worst was four times too high, in a perfect layer that left its fragments no free site, and 3 more layers gave no value. The 10 chances that a precursor reacts at a collision were 4.2 decades off, too high in 8, which misses, and is no better than guessing one value for all (rev-vdW-DF2 was 4.0 decades off, too high in 8, and misses). About half of those references are our estimates from the dose that saturates a face, whereas the calculation is for its best site. The 12 chances that H₂ or CH₄ reacts at a collision with a metal were 1.6 decades off, too high in 12, which passes (rev-vdW-DF2 was 1.0 decades off, too high in 10, and passes). The 43 full layers' densities were 27% off, which misses. On metals the outcome was right for 42 of 43 molecules that react on heating, and 18 of 27 that leave whole, which misses. Another 5 of its slowest cases hadn't ended. No rate was checked for a precursor of Mo, Ru or Hf, on a native oxide, or for any precursor on a layer.", "The layer is one packing in a small periodic cell, on an ideal slab, and a missing molecule repeats in every cell. A real layer has a range of gaps, and boundaries and dirt, and can spread aside to make room. A co-reactant can also change it, as by hydrolysing a silane's remaining ligands. So these numbers don't say whether a real film grows. No barrier in a layer has been checked against a measurement.", "Forty cases on layers were searched again, from another seed and with twice the effort. In r²SCAN+rVV10, 76 bound states moved by 0.06 eV on average (5% of the binding), and three were lower by 0.2 to 0.9 eV. 126 reactions' tops moved by 0.15 eV (13% of their mean distance from the gas's level): 12 were lower by 0.2 to 1.3 eV, and 14 higher by 0.2 to 1.0. So the fastest rate at 250 °C moved over a hundredfold on 17 of 75 faces. Both searches share their potentials and their rules for sites, and can miss the same path.", "Outside the rates, energies are electronic ones, extrapolated to no smearing, with no zero-point, thermal or entropy terms and no spin–orbit coupling. They hold for this slab and coverage, and the slab's size wasn't varied for this case.", "These are calculated steps on ideal slabs, and no forecast of whether or where a film grows, even where the methods agree. A rule that we built on such steps called 22 of 50 published cases of selective deposition rightly (44%), where always saying “no selectivity” gets 25."], "on_the_full_layer": {"the_layer_alone": {"room_above_the_roomiest_site_Å": 1.9, "work_function_eV": 3.8, "dipole_e_Å": 0.45}, "binding": {"value": {"quantity": "adsorption energy of the whole precursor, which is negative where it binds", "eV": {"r²SCAN+rVV10": -0.64, "optB88-vdW": -0.74, "rev-vdW-DF2": -0.52, "r²SCAN+rVV10 on a finer k-mesh": -0.63}, "agreement": "The slab's 3 methods with dispersion agree on the sign, and span 0.22 eV, or 34% of r²SCAN+rVV10's value."}, "held_by": "no bond or hydrogen bond, going by distances", "shortest_distances_Å": {"its Hf to an inhibitor's C": 3.14}, "height_of_its_Hf_above_the_undisturbed_layer's_highest_heavy_atom_Å": 1.3, "bader_charge_of_the_bound_molecule_e": -0.05}, "reactions": [{"sort": "scission of its Hf–Cl bond", "equation": "HfCl₄ → HfCl₃* + Cl*", "outcome": "DFT converged a saddle, which in the learned potential leads from the whole precursor to the products. The top of the way in is no saddle, but a structure with the whole precursor held where its way in between the inhibitors was hardest in the learned potential.", "doubts": ["Some of these results are doubtful; see the notes after them."], "values": [{"quantity": "energy of the saddle, from the layer and the gas apart", "eV": {"r²SCAN+rVV10": -0.05, "optB88-vdW": 0.17, "rev-vdW-DF2": 0.3, "r²SCAN+rVV10 on a finer k-mesh": -0.08}, "agreement": "The slab's 3 methods with dispersion disagree on the sign, and span 0.35 eV, about a value near zero."}, {"quantity": "barrier, from the bound precursor to the saddle", "eV": {"r²SCAN+rVV10": 0.59, "optB88-vdW": 0.91, "rev-vdW-DF2": 0.83, "r²SCAN+rVV10 on a finer k-mesh": 0.55}, "agreement": "The slab's 3 methods with dispersion span 0.32 eV, or 54% of r²SCAN+rVV10's value."}, {"quantity": "that top less the same reaction's on the clean face, each from its own reactants apart, in its own cell and at its own best site, which needn't be the same one", "eV": {"r²SCAN+rVV10": 1.31, "optB88-vdW": 1.02, "rev-vdW-DF2": 1.11}, "agreement": "The slab's 3 methods with dispersion agree on the sign, and span 0.29 eV, or 22% of r²SCAN+rVV10's value."}, {"quantity": "reaction energy with all the products on the surface, from the layer and the gas apart", "eV": {"r²SCAN+rVV10": -0.55, "optB88-vdW": -0.63, "rev-vdW-DF2": -0.38, "r²SCAN+rVV10 on a finer k-mesh": -0.57}, "agreement": "The slab's 3 methods with dispersion agree on the sign, and span 0.25 eV, or 45% of r²SCAN+rVV10's value."}], "states": [{"state": "the top of the way in", "energy_eV": -0.3, "height_of_its_Hf_above_the_undisturbed_layer's_highest_heavy_atom_Å": -0.4}, {"state": "the reaction's top", "energy_eV": -0.05, "lengths_Å": {"Hf117–Cl120": 3.46, "Cl120–Cu58": 2.67}, "height_of_its_Hf_above_the_undisturbed_layer's_highest_heavy_atom_Å": -0.6, "bonded_neighbours_Å": {"Cu58": "8 Cu at 2.48 to 2.54, Cl120 2.67", "Hf117": "N78 2.08, Cl119 2.31, Cl121 2.33, Cl118 2.34", "Cl120": "Cu57 2.24, Cu58 2.67"}, "bader_charges_e": {"Cu58": 0.11, "Hf117": 2.43, "Cl120": -0.62}, "work_function_eV": 4.42, "dipole_e_Å": 0.09}, {"state": "the products on the surface", "energy_eV": -0.55, "lengths_Å": {"Hf117–Cl120": 4.83, "Cl120–Cu58": 2.46}, "height_of_its_Hf_above_the_undisturbed_layer's_highest_heavy_atom_Å": 0.9, "bonded_neighbours_Å": {"Cu58": "8 Cu at 2.45 to 2.56, Cl120 2.46", "Hf117": "N78 2.01, Cl119 2.31, Cl121 2.32, Cl118 2.32", "Cl120": "Cu57 2.30, Cu58 2.46, Cu53 2.48, Cu54 2.67"}, "bader_charges_e": {"Cu58": 0.13, "Hf117": 2.41, "Cl120": -0.58}, "work_function_eV": 4.35, "dipole_e_Å": 0.14}], "positions_Å": {"the reaction's top": "Cu57 -0.03 4.99 11.28; Cu58 -0.04 7.52 11.34; N78 -3.63 6.40 14.34; Hf117 -2.63 5.79 16.06; Cl118 -2.54 8.00 16.84; Cl119 -4.03 4.95 17.70; Cl120 -0.53 5.79 13.31; Cl121 -0.44 5.29 16.69"}, "notes_on_the_results": {"doubts": ["The search moved inhibitors by up to 2.7 Å across the face, and the energies include that. No barrier to those moves was calculated, so the layer may block more than this shows."]}}, {"sort": "an attack at the N that anchors the inhibitor, with a ligand going to the face's Cu", "equation": "[C₆H₆N]* + HfCl₄ → Cl* + [C₆H₆N]HfCl₃*", "outcome": "Its products didn't keep their bonds as DFT relaxed them."}], "rates": {"celsius": [150, 250, 350], "gas_pressure_Pa": 10, "log10_collisions_with_a_site_per_second": [4.2, 4.1, 4.1], "the_whole_molecule": {"vibrations": "estimated", "entropy_of_adsorption_J_per_mol_K_at_250_C_and_1_bar": -164, "desorption": {"log10_prefactor_per_second_at_250_C": 16.5, "arrhenius_activation_energy_eV_at_250_C": {"r²SCAN+rVV10": 0.52, "rev-vdW-DF2": 0.41, "optB88-vdW": 0.63}, "log10_rate_constant_per_second": {"r²SCAN+rVV10": [10.2, 11.4, 12.2], "rev-vdW-DF2": [11.6, 12.5, "at once"], "optB88-vdW": [8.9, 10.4, 11.4], "spread": [2.7, 2.1, null]}}, "log10_share_of_sites_taken_if_it_did_not_react": {"r²SCAN+rVV10": [-6.1, -7.3, -8.2], "rev-vdW-DF2": [-7.4, -8.4, -9.1], "optB88-vdW": [-4.8, -6.3, -7.3], "spread": [2.6, 2.1, 1.8]}}, "reactions": [{"equation": "HfCl₄ → HfCl₃* + Cl*", "note": "By r²SCAN+rVV10 at 150 °C its product mostly falls back, so its rate rests on the assumed further step, and would be higher if that is quicker.", "vibrations": "from the clean face and estimated", "over_its_transition_state_from_the_bound_molecule": {"log10_prefactor_per_second_at_250_C": 12.9, "arrhenius_activation_energy_eV_at_250_C": {"r²SCAN+rVV10": 0.58, "rev-vdW-DF2": 0.82, "optB88-vdW": 0.9}, "log10_rate_constant_per_second": {"r²SCAN+rVV10": [6.0, 7.3, 8.2], "rev-vdW-DF2": [3.2, 5.0, 6.3], "optB88-vdW": [2.2, 4.2, 5.6], "spread": [3.8, 3.1, 2.6]}}, "log10_reverse_rate_constant_per_second": {"r²SCAN+rVV10": [6.4, 7.5, 8.3], "rev-vdW-DF2": [4.2, 5.8, 6.8], "optB88-vdW": [2.8, 4.7, 5.9], "spread": [3.6, 2.8, 2.4]}, "log10_rate_of_first_reaching_its_product_per_site_per_second": {"r²SCAN+rVV10": [0.0, 0.0, 0.1], "rev-vdW-DF2": [-4.2, -3.4, -2.8], "optB88-vdW": [-2.6, -2.0, -1.6], "spread": [4.2, 3.4, 2.9]}, "log10_rate_per_site_per_second": {"r²SCAN+rVV10": [-6.4, -7.5, -8.2], "rev-vdW-DF2": [-8.5, -9.2, -9.6], "optB88-vdW": [-5.4, -6.7, -7.5], "spread": [3.1, 2.5, 2.1]}}]}}, "on_the_layer_with_one_molecule_missing": {"the_layer_alone": {"room_above_the_roomiest_site_Å": 2.9, "work_function_eV": 3.73, "dipole_e_Å": 0.48}, "binding": {"doubts": ["Some of these results are doubtful; see the notes after them."], "value": {"quantity": "adsorption energy of the whole precursor, which is negative where it binds", "eV": {"r²SCAN+rVV10": -1.8, "optB88-vdW": -1.83, "rev-vdW-DF2": -1.52, "r²SCAN+rVV10 on a finer k-mesh": -1.79}, "agreement": "The slab's 3 methods with dispersion agree on the sign, and span 0.31 eV, or 17% of r²SCAN+rVV10's value."}, "held_by": "bonding of its Hf to an inhibitor's N, bonding of its Cl to the face's Cu and hydrogen bonding of its Cl to an inhibitor's H", "shortest_distances_Å": {"its Cl to the face's Cu": 2.46, "its Hf to an inhibitor's N": 2.08}, "height_of_its_Hf_above_the_undisturbed_layer's_highest_heavy_atom_Å": -1.5, "bader_charge_of_the_bound_molecule_e": -0.16, "notes_on_the_results": {"doubts": ["The search moved inhibitors by up to 2.9 Å across the face, and the energies include that. No barrier to those moves was calculated, so the layer may block more than this shows."]}}, "reactions": [{"sort": "scission of its Hf–Cl bond", "equation": "HfCl₄ → HfCl₃* + Cl*", "outcome": "DFT converged a saddle, which in the learned potential leads from the whole precursor to the products. On the way in between the inhibitors, the potential found no hump that lay above both its own top of the reaction and a level 1.1 eV under the gas.", "values": [{"quantity": "energy of the saddle, from the layer and the gas apart", "eV": {"r²SCAN+rVV10": -1.11, "optB88-vdW": -1.17, "rev-vdW-DF2": -0.92, "r²SCAN+rVV10 on a finer k-mesh": -1.14}, "agreement": "The slab's 3 methods with dispersion agree on the sign, and span 0.25 eV, or 23% of r²SCAN+rVV10's value."}, {"quantity": "barrier, from the bound precursor to the saddle", "eV": {"r²SCAN+rVV10": 0.68, "optB88-vdW": 0.66, "rev-vdW-DF2": 0.59, "r²SCAN+rVV10 on a finer k-mesh": 0.65}, "agreement": "The slab's 3 methods with dispersion span 0.09 eV, or 13% of r²SCAN+rVV10's value."}, {"quantity": "that top less the same reaction's on the clean face, each from its own reactants apart, in its own cell and at its own best site, which needn't be the same one", "eV": {"r²SCAN+rVV10": 0.25, "optB88-vdW": -0.32, "rev-vdW-DF2": -0.12}, "agreement": "The slab's 3 methods with dispersion disagree on the sign, and span 0.57 eV, or 228% of r²SCAN+rVV10's value."}, {"quantity": "reaction energy with all the products on the surface, from the layer and the gas apart", "eV": {"r²SCAN+rVV10": -1.23, "optB88-vdW": -1.23, "rev-vdW-DF2": -1.01, "r²SCAN+rVV10 on a finer k-mesh": -1.27}, "agreement": "The slab's 3 methods with dispersion agree on the sign, and span 0.22 eV, or 18% of r²SCAN+rVV10's value."}], "states": [{"state": "the reaction's top", "energy_eV": -1.11, "lengths_Å": {"Hf104–Cl107": 3.64, "Cl107–Cu62": 2.61}, "height_of_its_Hf_above_the_undisturbed_layer's_highest_heavy_atom_Å": -0.5, "bonded_neighbours_Å": {"Cu62": "8 Cu at 2.44 to 2.57, Cl107 2.61", "Hf104": "N78 2.06, Cl108 2.30, Cl105 2.31, Cl106 2.34", "Cl107": "Cu59 2.47, Cu63 2.51, Cu58 2.55, Cu62 2.61"}, "bader_charges_e": {"Cu62": 0.08, "Hf104": 2.41, "Cl107": -0.64}, "work_function_eV": 4.07, "dipole_e_Å": 0.29}, {"state": "the products on the surface", "energy_eV": -1.23, "lengths_Å": {"Hf104–Cl107": 4.43, "Cl107–Cu62": 2.5}, "height_of_its_Hf_above_the_undisturbed_layer's_highest_heavy_atom_Å": -0.4, "bonded_neighbours_Å": {"Cu62": "8 Cu at 2.45 to 2.57, Cl107 2.50", "Hf104": "N78 2.04, Cl108 2.30, Cl105 2.33, Cl106 2.33, C79 2.67", "Cl107": "Cu58 2.45, Cu62 2.50, Cu59 2.56, Cu63 2.63"}, "bader_charges_e": {"Cu62": 0.11, "Hf104": 2.4, "Cl107": -0.62}, "work_function_eV": 4.19, "dipole_e_Å": 0.23}], "positions_Å": {"the reaction's top": "Cu58 -0.03 7.56 11.30; Cu59 -0.02 10.10 11.31; Cu62 2.54 7.57 11.27; Cu63 2.52 10.10 11.28; N78 -1.55 7.50 14.36; Hf104 -0.70 8.22 16.09; Cl105 -1.62 10.23 16.74; Cl106 1.61 8.42 16.42; Cl107 1.22 8.91 13.08; Cl108 -1.35 6.66 17.66"}}], "not_searched": ["No further reaction was searched, since in the learned potential the precursor reacts freely with the face itself."], "rates": {"celsius": [150, 250, 350], "gas_pressure_Pa": 10, "log10_collisions_with_a_site_per_second": [4.2, 4.1, 4.1], "the_whole_molecule": {"vibrations": "estimated", "entropy_of_adsorption_J_per_mol_K_at_250_C_and_1_bar": -168, "desorption": {"log10_prefactor_per_second_at_250_C": 16.6, "arrhenius_activation_energy_eV_at_250_C": {"r²SCAN+rVV10": 1.74, "rev-vdW-DF2": 1.46, "optB88-vdW": 1.77}, "log10_rate_constant_per_second": {"r²SCAN+rVV10": [-4.1, -0.1, 2.6], "rev-vdW-DF2": [-0.7, 2.6, 4.9], "optB88-vdW": [-4.4, -0.4, 2.3], "spread": [3.7, 3.0, 2.6]}}, "log10_share_of_sites_taken_if_it_did_not_react": {"r²SCAN+rVV10": [0.0, 0.0, 0.0], "rev-vdW-DF2": [0.0, 0.0, -0.9], "optB88-vdW": [0.0, 0.0, 0.0], "spread": [0.0, 0.0, 0.9]}}, "reactions": [{"equation": "HfCl₄ → HfCl₃* + Cl*", "note": "By r²SCAN+rVV10 at 150 °C its product mostly falls back, so its rate rests on the assumed further step, and would be higher if that is quicker, as when its parts move apart on the metal or one of them desorbs.", "vibrations": "from the clean face and estimated", "over_its_transition_state_from_the_bound_molecule": {"log10_prefactor_per_second_at_250_C": 13.1, "arrhenius_activation_energy_eV_at_250_C": {"r²SCAN+rVV10": 0.73, "rev-vdW-DF2": 0.64, "optB88-vdW": 0.7}, "log10_rate_constant_per_second": {"r²SCAN+rVV10": [4.4, 6.1, 7.2], "rev-vdW-DF2": [5.5, 7.0, 8.0], "optB88-vdW": [4.8, 6.3, 7.4], "spread": [1.1, 0.9, 0.8]}}, "log10_reverse_rate_constant_per_second": {"r²SCAN+rVV10": [10.9, 11.2, 11.4], "rev-vdW-DF2": [11.4, 11.6, 11.7], "optB88-vdW": [11.7, 11.8, 11.9], "spread": [0.8, 0.6, 0.5]}, "log10_rate_of_first_reaching_its_product_per_site_per_second": {"r²SCAN+rVV10": [4.0, 4.1, 4.1], "rev-vdW-DF2": [4.1, 4.1, 4.1], "optB88-vdW": [4.1, 4.1, 4.1], "spread": [0.1, 0.0, 0.0]}, "log10_rate_per_site_per_second": {"r²SCAN+rVV10": [-6.5, -5.1, -4.2], "rev-vdW-DF2": [-5.9, -4.6, -4.6], "optB88-vdW": [-6.9, -5.4, -4.4], "spread": [1.0, 0.8, 0.4]}}]}}, "run_times": ["annealing of the layer with the learned potential PET-MAD and D3(BJ), 2 runs (103 to 116 atoms): 293 to 362 s each on 16 vCPUs (AMD EPYC, Intel Xeon).", "search for the precursor's poses on the layer with the learned potential PET-MAD and D3(BJ), 2 runs (108 to 121 atoms): 603 to 929 s each on 16 vCPUs (AMD EPYC, Intel Xeon).", "search for the precursor's reaction in the layer with the learned potential PET-MAD and D3(BJ), 4 runs (108 to 121 atoms): 1,821 to 4,296 s each on 16 vCPUs (AMD EPYC, Intel Xeon).", "r²SCAN+rVV10 relaxation of a molecule in the DFT code, with the learned potential PET-MAD choosing the steps (5 atoms): 25 s on 8 vCPUs (AMD EPYC).", "r²SCAN+rVV10 single point of a molecule in the DFT code, with a search for lower electronic states, 2 runs (5 atoms): 30 to 46 s each on 8 vCPUs (AMD EPYC, Intel Xeon).", "r²SCAN+rVV10 relaxation, with the learned potential PET-MAD choosing the steps, 11 runs (103 to 121 atoms): 62 to 764 s each on 16 vCPUs (AMD EPYC, Intel Xeon).", "anneals by molecular dynamics, and relaxations with a learned potential, and not DFT, 6 runs (108 to 121 atoms): 90 to 195 s each on one shared H100.", "r²SCAN+rVV10 single point, with a search for lower electronic states, 13 runs (103 to 121 atoms): 415 to 2,340 s each on 16 vCPUs (AMD EPYC, Intel Xeon).", "r²SCAN+rVV10 search for a saddle in the DFT code, with the learned potential PET-MAD choosing the steps, 2 runs (108 to 121 atoms): 183 to 222 s each on 16 vCPUs (AMD EPYC).", "r²SCAN+rVV10 held relaxation, with the learned potential PET-MAD choosing the steps (121 atoms): 246 s on 16 vCPUs (AMD EPYC).", "rev-vdW-DF2 single point, with a search for lower electronic states, 9 runs (103 to 121 atoms): 265 to 679 s each on 16 vCPUs (AMD EPYC, Intel Xeon).", "optB88-vdW single point, with a search for lower electronic states, 9 runs (103 to 121 atoms): 201 to 680 s each on 16 vCPUs (AMD EPYC, Intel Xeon).", "r²SCAN+rVV10 single point, with a search for lower electronic states, 5 runs (116 to 121 atoms): 612 to 3,698 s each on 32 vCPUs (AMD EPYC, Intel Xeon).", "rev-vdW-DF2 single point of a molecule in the DFT code, with a search for lower electronic states (5 atoms): 24 s on 8 vCPUs (AMD EPYC).", "optB88-vdW single point of a molecule in the DFT code, with a search for lower electronic states (5 atoms): 24 s on 8 vCPUs (AMD EPYC)."]}